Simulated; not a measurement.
{"material": "amorphous Zr₀.₆Sm₀.₄O₁.₈ on 4H-SiC", "family": "amorphous insulators on GaN and silicon carbide", "design": {"channel": "4H-SiC", "host": "Zr", "guest": "Sm", "share": 0.4, "nitrogen": 0}, "what": "one periodic stack of amorphous Zr₀.₆Sm₀.₄O₁.₈ and 4H-SiC(0001), with two interfaces", "formula": "Sm14Zr21C120H24O75Si120", "method": "Quenched from the melt with the learned potential PET-MAD, and partly relaxed in r²SCAN (our DFT code) with the channel's inner planes held. The barriers use this stack's line-up, HSE06 edges for the channel, and dielectric-dependent PBE0 edges for the vibrating glass. The channel is two mirrored halves, whose backs are capped with hydrogen and face each other across a gap.", "check_against_measurements": {"summary": "Barriers for holes were compared with 18 photoemission values from three groups, mostly of simple oxides on GaN. A change of insulator within one group's values was 0.63 eV off, against 1.03 eV for predicting no change, but among the metal oxides alone it was hardly better than predicting no change. Barriers for electrons failed the same check (1.6 eV off, no better than no change), and oxynitrides, the interface's own dipole and the other properties are unchecked.", "properties": {"barrier for holes": {"bar": "missed, with an error in a change of 0.63 eV, where 0.5 was allowed and predicting no change gives 1.03", "least_change_taken_as_resolved": "0.65 eV"}}, "failed": {"barrier for electrons": "an error in a change of 1.63 eV, against a bar of 0.50 and 1.60 for predicting no change"}}, "known_limit": "Against 12 measured cases on GaN and SiC, ten of this method's conduction edges were within about 0.8 eV, as often high as low. MgO's was about 3 eV too low, and that of an oxide of Al and Ti 1.5 eV too high. So a change in the barrier for electrons between insulators was no better than predicting none. Where our DFT code holds a lanthanide's 4f shell in the core, it uses pslibrary's PAW files with an added f projector. That projector was set by agreement with VASP, so a repeat in VASP isn't wholly independent.", "caveats": ["The learned potential treated Sm as Y. DFT has Sm with its 4f shell in the core, so the edges leave out any 4f levels.", "By our own rule, a cell is partly crystallised if its cations' strongest Bragg peak is over half a perfect crystal's. Glassy ones have 0.15 to 0.4 of it, and some lie between.", "The hybrid's gaps of these glasses can miss those of real films by about 2 eV either way. Silica's is 9.9 eV against a measured 8.9 (Afanas'ev and Stesmans, 2000), and MgO's barriers on GaN are 2.3 eV for holes and 0.1 for electrons, against a measured 1.2 and 2.8 (Supardan and colleagues, 2019)."], "quench_ps": 13.8, "partly_crystallised": false, "strongest_bragg_peak_of_the_cations": 0.262, "barriers_ev": {"electrons": 0.41, "holes": 2.204}, "r2scan_gap_at_one_k_point_ev": 2.691, "largest_force_left_ev_angstrom": 0.338, "structure_from_learned_potential": {"lattice_angstrom": [[9.228, 5.328, 0.0], [-9.228, 5.328, 0.0], [0.0, 0.0, 44.972]], "sites_fractional": [["Si", 0.0049, 0.5042, 0.6111], ["Si", 0.167, 0.833, 0.6065], ["Si", 0.0018, 0.0036, 0.6082], ["Si", 0.1678, 0.3342, 0.609], ["Si", 0.3362, 0.6677, 0.6087], ["Si", 0.3335, 0.1661, 0.6094], ["Si", 0.5027, 0.5015, 0.6105], ["Si", 0.6695, 0.8327, 0.6086], ["Si", 0.5017, 0.9987, 0.6098], ["Si", 0.6654, 0.3309, 0.6128], ["Si", 0.8342, 0.6672, 0.6105], ["Si", 0.8366, 0.1666, 0.6111], ["C", 0.1683, 0.6662, 0.5947], ["C", 0.3362, 0.0005, 0.5952], ["C", 0.1691, 0.1683, 0.595], ["C", 0.3356, 0.5004, 0.5959], ["C", 0.5027, 0.8342, 0.5954], ["C", 0.5018, 0.3334, 0.5967], ["C", 0.6689, 0.6662, 0.5953], ["C", 0.8346, 0.0018, 0.5953], ["C", 0.6689, 0.1671, 0.5972], ["C", 0.8336, 0.4987, 0.5977], ["C", 0.9991, 0.834, 0.5952], ["C", 0.0001, 0.3349, 0.5964], ["Si", 0.1665, 0.6659, 0.5531], ["Si", 0.3343, 0.0004, 0.5532], ["Si", 0.1673, 0.1671, 0.5532], ["Si", 0.3339, 0.5, 0.5536], ["Si", 0.5004, 0.8337, 0.5533], ["Si", 0.5007, 0.3336, 0.5541], ["Si", 0.6671, 0.6663, 0.5535], ["Si", 0.8334, 0.0006, 0.5533], ["Si", 0.6673, 0.1671, 0.5542], ["Si", 0.8329, 0.4993, 0.5545], ["Si", 0.999, 0.8331, 0.5532], ["Si", 0.9994, 0.3336, 0.5539], ["C", 0.1667, 0.5, 0.5395], ["C", 0.3333, 0.8333, 0.5395], ["C", 0.1667, 1.0, 0.5395], ["C", 0.3333, 0.3333, 0.5395], ["C", 0.5, 0.6667, 0.5395], ["C", 0.5, 0.1667, 0.5395], ["C", 0.6667, 0.5, 0.5395], ["C", 0.8333, 0.8333, 0.5395], ["C", 0.6667, 1.0, 0.5395], ["C", 0.8333, 0.3333, 0.5395], ["C", 0.0, 0.6667, 0.5395], ["C", 0.0, 0.1667, 0.5395], ["Si", 0.1667, 0.5, 0.4974], ["Si", 0.3333, 0.8333, 0.4974], ["Si", 0.1667, 1.0, 0.4974], ["Si", 0.3333, 0.3333, 0.4974], ["Si", 0.5, 0.6667, 0.4974], ["Si", 0.5, 0.1667, 0.4974], ["Si", 0.6667, 0.5, 0.4974], ["Si", 0.8333, 0.8333, 0.4974], ["Si", 0.6667, 1.0, 0.4974], ["Si", 0.8333, 0.3333, 0.4974], ["Si", 0.0, 0.6667, 0.4974], ["Si", 0.0, 0.1667, 0.4974], ["C", 0.1667, 0.6667, 0.4834], ["C", 0.3333, 0.0, 0.4834], ["C", 0.1667, 0.1667, 0.4834], ["C", 0.3333, 0.5, 0.4834], ["C", 0.5, 0.8333, 0.4834], ["C", 0.5, 0.3333, 0.4834], ["C", 0.6667, 0.6667, 0.4834], ["C", 0.8333, 0.0, 0.4834], ["C", 0.6667, 0.1667, 0.4834], ["C", 0.8333, 0.5, 0.4834], ["C", 0.0, 0.8333, 0.4834], ["C", 0.0, 0.3333, 0.4834], ["Si", 0.1667, 0.6667, 0.4414], ["Si", 0.3333, 0.0, 0.4414], ["Si", 0.1667, 0.1667, 0.4414], ["Si", 0.3333, 0.5, 0.4414], ["Si", 0.5, 0.8333, 0.4414], ["Si", 0.5, 0.3333, 0.4414], ["Si", 0.6667, 0.6667, 0.4414], ["Si", 0.8333, 0.0, 0.4414], ["Si", 0.6667, 0.1667, 0.4414], ["Si", 0.8333, 0.5, 0.4414], ["Si", 0.0, 0.8333, 0.4414], ["Si", 0.0, 0.3333, 0.4414], ["C", 1.0, 0.5, 0.4275], ["C", 0.1667, 0.8333, 0.4275], ["C", 0.0, 0.0, 0.4275], ["C", 0.1667, 0.3333, 0.4275], ["C", 0.3333, 0.6667, 0.4275], ["C", 0.3333, 0.1667, 0.4275], ["C", 0.5, 0.5, 0.4275], ["C", 0.6667, 0.8333, 0.4275], ["C", 0.5, 1.0, 0.4275], ["C", 0.6667, 0.3333, 0.4275], ["C", 0.8333, 0.6667, 0.4275], ["C", 0.8333, 0.1667, 0.4275], ["Si", 1.0, 0.5, 0.3854], ["Si", 0.1667, 0.8333, 0.3854], ["Si", 0.0, 0.0, 0.3854], ["Si", 0.1667, 0.3333, 0.3854], ["Si", 0.3333, 0.6667, 0.3854], ["Si", 0.3333, 0.1667, 0.3854], ["Si", 0.5, 0.5, 0.3854], ["Si", 0.6667, 0.8333, 0.3854], ["Si", 0.5, 1.0, 0.3854], ["Si", 0.6667, 0.3333, 0.3854], ["Si", 0.8333, 0.6667, 0.3854], ["Si", 0.8333, 0.1667, 0.3854], ["C", 0.1667, 0.6667, 0.3714], ["C", 0.3333, 0.0, 0.3714], ["C", 0.1667, 0.1667, 0.3714], ["C", 0.3333, 0.5, 0.3714], ["C", 0.5, 0.8333, 0.3714], ["C", 0.5, 0.3333, 0.3714], ["C", 0.6667, 0.6667, 0.3714], ["C", 0.8333, 0.0, 0.3714], ["C", 0.6667, 0.1667, 0.3714], ["C", 0.8333, 0.5, 0.3714], ["C", 0.0, 0.8333, 0.3714], ["C", 0.0, 0.3333, 0.3714], ["H", 0.1667, 0.6667, 0.3476], ["H", 0.3333, 0.0, 0.3476], ["H", 0.1667, 0.1667, 0.3476], ["H", 0.3333, 0.5, 0.3476], ["H", 0.5, 0.8333, 0.3476], ["H", 0.5, 0.3333, 0.3476], ["H", 0.6667, 0.6667, 0.3476], ["H", 0.8333, 0.0, 0.3476], ["H", 0.6667, 0.1667, 0.3476], ["H", 0.8333, 0.5, 0.3476], ["H", 0.0, 0.8333, 0.3476], ["H", 0.0, 0.3333, 0.3476], ["Si", 0.9982, 0.4986, 0.9998], ["Si", 0.1657, 0.8331, 0.9996], ["Si", 0.0029, 0.001, 0.9985], ["Si", 0.1648, 0.3316, 0.0007], ["Si", 0.3327, 0.6687, 0.9993], ["Si", 0.3339, 0.1663, 0.9999], ["Si", 0.4945, 0.4974, 0.0002], ["Si", 0.6631, 0.8349, 0.9982], ["Si", 0.4985, 0.0008, 0.0005], ["Si", 0.6667, 0.3347, 0.0015], ["Si", 0.83, 0.6667, 0.9992], ["Si", 0.8305, 0.1663, 0.9997], ["C", 0.1652, 0.666, 0.0134], ["C", 0.3318, 0.9994, 0.0143], ["C", 0.1668, 0.1663, 0.0137], ["C", 0.3311, 0.5008, 0.0138], ["C", 0.4989, 0.8335, 0.0136], ["C", 0.4992, 0.3335, 0.0142], ["C", 0.6636, 0.6673, 0.0128], ["C", 0.833, 0.9994, 0.0124], ["C", 0.6656, 0.1674, 0.0143], ["C", 0.8336, 0.5026, 0.0138], ["C", 0.9974, 0.832, 0.0131], ["C", 0.9978, 0.332, 0.014], ["Si", 0.1666, 0.6666, 0.0557], ["Si", 0.333, 0.9998, 0.056], ["Si", 0.1664, 0.1663, 0.0558], ["Si", 0.333, 0.5004, 0.0559], ["Si", 0.4998, 0.8331, 0.0558], ["Si", 0.4996, 0.3331, 0.0561], ["Si", 0.6663, 0.6672, 0.0555], ["Si", 0.8334, 0.9997, 0.0552], ["Si", 0.6665, 0.1667, 0.0562], ["Si", 0.8338, 0.501, 0.056], ["Si", 0.9993, 0.833, 0.0555], ["Si", 0.9995, 0.333, 0.056], ["C", 0.1667, 0.5, 0.0699], ["C", 0.3333, 0.8333, 0.0699], ["C", 0.1667, 1.0, 0.0699], ["C", 0.3333, 0.3333, 0.0699], ["C", 0.5, 0.6667, 0.0699], ["C", 0.5, 0.1667, 0.0699], ["C", 0.6667, 0.5, 0.0699], ["C", 0.8333, 0.8333, 0.0699], ["C", 0.6667, 1.0, 0.0699], ["C", 0.8333, 0.3333, 0.0699], ["C", 0.0, 0.6667, 0.0699], ["C", 0.0, 0.1667, 0.0699], ["Si", 0.1667, 0.5, 0.112], ["Si", 0.3333, 0.8333, 0.112], ["Si", 0.1667, 1.0, 0.112], ["Si", 0.3333, 0.3333, 0.112], ["Si", 0.5, 0.6667, 0.112], ["Si", 0.5, 0.1667, 0.112], ["Si", 0.6667, 0.5, 0.112], ["Si", 0.8333, 0.8333, 0.112], ["Si", 0.6667, 1.0, 0.112], ["Si", 0.8333, 0.3333, 0.112], ["Si", 0.0, 0.6667, 0.112], ["Si", 0.0, 0.1667, 0.112], ["C", 0.1667, 0.6667, 0.126], ["C", 0.3333, 0.0, 0.126], ["C", 0.1667, 0.1667, 0.126], ["C", 0.3333, 0.5, 0.126], ["C", 0.5, 0.8333, 0.126], ["C", 0.5, 0.3333, 0.126], ["C", 0.6667, 0.6667, 0.126], ["C", 0.8333, 0.0, 0.126], ["C", 0.6667, 0.1667, 0.126], ["C", 0.8333, 0.5, 0.126], ["C", 0.0, 0.8333, 0.126], ["C", 0.0, 0.3333, 0.126], ["Si", 0.1667, 0.6667, 0.168], ["Si", 0.3333, 0.0, 0.168], ["Si", 0.1667, 0.1667, 0.168], ["Si", 0.3333, 0.5, 0.168], ["Si", 0.5, 0.8333, 0.168], ["Si", 0.5, 0.3333, 0.168], ["Si", 0.6667, 0.6667, 0.168], ["Si", 0.8333, 0.0, 0.168], ["Si", 0.6667, 0.1667, 0.168], ["Si", 0.8333, 0.5, 0.168], ["Si", 0.0, 0.8333, 0.168], ["Si", 0.0, 0.3333, 0.168], ["C", 1.0, 0.5, 0.1818], ["C", 0.1667, 0.8333, 0.1818], ["C", 0.0, 0.0, 0.1818], ["C", 0.1667, 0.3333, 0.1818], ["C", 0.3333, 0.6667, 0.1818], ["C", 0.3333, 0.1667, 0.1818], ["C", 0.5, 0.5, 0.1818], ["C", 0.6667, 0.8333, 0.1818], ["C", 0.5, 1.0, 0.1818], ["C", 0.6667, 0.3333, 0.1818], ["C", 0.8333, 0.6667, 0.1818], ["C", 0.8333, 0.1667, 0.1818], ["Si", 1.0, 0.5, 0.2239], ["Si", 0.1667, 0.8333, 0.2239], ["Si", 0.0, 0.0, 0.2239], ["Si", 0.1667, 0.3333, 0.2239], ["Si", 0.3333, 0.6667, 0.2239], ["Si", 0.3333, 0.1667, 0.2239], ["Si", 0.5, 0.5, 0.2239], ["Si", 0.6667, 0.8333, 0.2239], ["Si", 0.5, 1.0, 0.2239], ["Si", 0.6667, 0.3333, 0.2239], ["Si", 0.8333, 0.6667, 0.2239], ["Si", 0.8333, 0.1667, 0.2239], ["C", 0.1667, 0.6667, 0.238], ["C", 0.3333, 0.0, 0.238], ["C", 0.1667, 0.1667, 0.238], ["C", 0.3333, 0.5, 0.238], ["C", 0.5, 0.8333, 0.238], ["C", 0.5, 0.3333, 0.238], ["C", 0.6667, 0.6667, 0.238], ["C", 0.8333, 0.0, 0.238], ["C", 0.6667, 0.1667, 0.238], ["C", 0.8333, 0.5, 0.238], ["C", 0.0, 0.8333, 0.238], ["C", 0.0, 0.3333, 0.238], ["H", 0.1667, 0.6667, 0.2618], ["H", 0.3333, 0.0, 0.2618], ["H", 0.1667, 0.1667, 0.2618], ["H", 0.3333, 0.5, 0.2618], ["H", 0.5, 0.8333, 0.2618], ["H", 0.5, 0.3333, 0.2618], ["H", 0.6667, 0.6667, 0.2618], ["H", 0.8333, 0.0, 0.2618], ["H", 0.6667, 0.1667, 0.2618], ["H", 0.8333, 0.5, 0.2618], ["H", 0.0, 0.8333, 0.2618], ["H", 0.0, 0.3333, 0.2618], ["O", 0.3337, 0.6763, 0.645], ["Zr", 0.7706, 0.0513, 0.8647], ["O", 0.8441, 0.1568, 0.6483], ["Zr", 0.4494, 0.1213, 0.6763], ["O", 0.9649, 0.3033, 0.7672], ["Sm", 0.1475, 0.4463, 0.7375], ["O", 0.9852, 0.3856, 0.9127], ["O", 0.6122, 0.1267, 0.7065], ["O", 0.8184, 0.1706, 0.9634], ["O", 0.4597, 0.5012, 0.8472], ["O", 0.6814, 0.5462, 0.7073], ["O", 0.9491, 0.7325, 0.7504], ["Zr", 0.165, 0.9782, 0.8005], ["O", 0.6365, 0.3462, 0.8388], ["O", 0.3346, 0.155, 0.6458], ["O", 0.1904, 0.805, 0.7959], ["Zr", 0.1423, 0.0484, 0.8678], ["Zr", 0.2023, 0.6974, 0.673], ["O", 0.6789, 0.35, 0.9647], ["O", 0.5793, 0.8399, 0.792], ["O", 0.3278, 0.6661, 0.9623], ["O", 0.8436, 0.074, 0.7141], ["O", 0.1677, 0.8411, 0.9634], ["O", 0.8406, 0.0777, 0.8207], ["O", 0.2079, 0.342, 0.7038], ["O", 0.2765, 0.9281, 0.6931], ["O", 0.4443, 0.7692, 0.895], ["O", 0.7954, 0.413, 0.7339], ["Sm", 0.4633, 0.3511, 0.8137], ["O", 0.9375, 0.5134, 0.8097], ["O", 0.2962, 0.9702, 0.8527], ["O", 0.0235, 0.6913, 0.6942], ["O", 0.3938, 0.1113, 0.7981], ["O", 0.7341, 0.9356, 0.9044], ["Sm", 0.9101, 0.9154, 0.7366], ["O", 0.8376, 0.6739, 0.6476], ["O", 0.8579, 0.2755, 0.8614], ["O", 0.4892, 0.485, 0.9636], ["Zr", 0.6462, 0.6645, 0.6767], ["O", 0.0139, 0.8722, 0.8373], ["Sm", 0.1811, 0.8009, 0.74], ["Zr", 0.1748, 0.4899, 0.9393], ["O", 0.5965, 0.0567, 0.8466], ["O", 0.1275, 0.4085, 0.829], ["O", 0.5024, 0.0, 0.9644], ["O", 0.0205, 0.5235, 0.648], ["Zr", 0.0276, 0.2122, 0.6776], ["O", 0.7486, 0.6482, 0.8059], ["Zr", 0.5356, 0.6639, 0.8729], ["Zr", 0.7391, 0.5659, 0.7519], ["Zr", 0.0727, 0.3643, 0.8727], ["O", 0.0528, 0.9141, 0.9046], ["O", 0.811, 0.6598, 0.9613], ["Zr", 0.6419, 0.4979, 0.9372], ["O", 0.3489, 0.7367, 0.8368], ["O", 0.6584, 0.8411, 0.961], ["O", 0.3137, 0.1575, 0.8952], ["Sm", 0.4527, 0.9366, 0.8075], ["O", 0.3356, 0.1618, 0.9637], ["O", 0.0856, 0.6299, 0.8617], ["O", 0.155, 0.3244, 0.6451], ["O", 0.205, 0.0222, 0.7526], ["Sm", 0.8742, 0.6244, 0.8404], ["O", 0.0146, 0.998, 0.9622], ["O", 0.2596, 0.6055, 0.7736], ["O", 0.9957, 0.4869, 0.9632], ["O", 0.6717, 0.8307, 0.6449], ["Zr", 0.0344, 0.8753, 0.673], ["O", 0.2527, 0.6606, 0.7145], ["Sm", 0.7782, 0.2765, 0.8151], ["O", 0.415, 0.9136, 0.7547], ["O", 0.0073, 0.0129, 0.6448], ["Sm", 0.6659, 0.9786, 0.6786], ["Sm", 0.0587, 0.2162, 0.7996], ["O", 0.2518, 0.4863, 0.8986], ["Zr", 0.7593, 0.8442, 0.8039], ["O", 0.2109, 0.1652, 0.8262], ["Sm", 0.8486, 0.8583, 0.9308], ["Zr", 0.2506, 0.209, 0.7274], ["Zr", 0.2319, 0.0035, 0.9341], ["Sm", 0.8339, 0.4717, 0.6835], ["O", 0.6765, 0.3749, 0.9081], ["O", 0.662, 0.6392, 0.9048], ["O", 0.6578, 0.3192, 0.6499], ["Zr", 0.5508, 0.9173, 0.9292], ["O", 0.5056, 0.0008, 0.6471], ["O", 0.6736, 0.1571, 0.7737], ["O", 0.3541, 0.9324, 0.9121], ["O", 0.1588, 0.8282, 0.6429], ["O", 0.2296, 0.3065, 0.7637], ["O", 0.6951, 0.8244, 0.849], ["Sm", 0.5283, 0.1839, 0.8774], ["Zr", 0.2794, 0.7961, 0.8734], ["O", 0.0883, 0.0619, 0.7006], ["O", 0.9714, 0.9833, 0.7844], ["Zr", 0.7945, 0.2964, 0.9334], ["O", 0.9642, 0.3505, 0.7013], ["O", 0.5157, 0.5165, 0.6465], ["Zr", 0.1603, 0.6026, 0.8121], ["O", 0.6554, 0.118, 0.9082], ["O", 0.1663, 0.3377, 0.9641], ["O", 0.5622, 0.3877, 0.7701], ["O", 0.4334, 0.2369, 0.7113], ["Sm", 0.4906, 0.1528, 0.7524], ["O", 0.7013, 0.7498, 0.7551], ["Zr", 0.8054, 0.2274, 0.7357], ["O", 0.8471, 0.8259, 0.6921], ["O", 0.5601, 0.7652, 0.7011], ["O", 0.0186, 0.1519, 0.8739], ["Sm", 0.483, 0.7549, 0.7479]]}, "structure_after_r2scan": {"lattice_angstrom": [[9.228, 5.328, 0.0], [-9.228, 5.328, 0.0], [0.0, 0.0, 44.972]], "sites_fractional": [["Si", 0.0053, 0.5039, 0.6112], ["Si", 0.1666, 0.8338, 0.608], ["Si", 0.0007, 0.0032, 0.6078], ["Si", 0.1674, 0.3343, 0.6084], ["Si", 0.3351, 0.6691, 0.609], ["Si", 0.3324, 0.1653, 0.609], ["Si", 0.4993, 0.4983, 0.6091], ["Si", 0.6665, 0.8291, 0.6088], ["Si", 0.5025, 0.0, 0.6084], ["Si", 0.6633, 0.3288, 0.6109], ["Si", 0.8312, 0.6645, 0.6094], ["Si", 0.8343, 0.1643, 0.6107], ["C", 0.1675, 0.6676, 0.595], ["C", 0.3343, 0.9995, 0.5951], ["C", 0.168, 0.1677, 0.5948], ["C", 0.3339, 0.5011, 0.5956], ["C", 0.502, 0.8336, 0.5951], ["C", 0.4998, 0.3317, 0.5957], ["C", 0.6665, 0.6641, 0.5948], ["C", 0.8324, 0.9989, 0.5953], ["C", 0.6693, 0.1671, 0.5959], ["C", 0.8332, 0.4977, 0.5974], ["C", 0.9985, 0.8333, 0.5954], ["C", 0.9992, 0.3339, 0.5963], ["Si", 0.1666, 0.6664, 0.5534], ["Si", 0.3336, 0.9998, 0.5533], ["Si", 0.1671, 0.1669, 0.5531], ["Si", 0.3334, 0.5003, 0.5535], ["Si", 0.5004, 0.8334, 0.5533], ["Si", 0.5002, 0.333, 0.5537], ["Si", 0.6667, 0.6661, 0.5533], ["Si", 0.8328, 0.9999, 0.5534], ["Si", 0.6677, 0.1671, 0.5537], ["Si", 0.8331, 0.4991, 0.5543], ["Si", 0.9992, 0.8331, 0.5533], ["Si", 0.9992, 0.3335, 0.5539], ["C", 0.1667, 0.5, 0.5395], ["C", 0.3333, 0.8333, 0.5395], ["C", 0.1667, 1.0, 0.5395], ["C", 0.3333, 0.3333, 0.5395], ["C", 0.5, 0.6667, 0.5395], ["C", 0.5, 0.1667, 0.5395], ["C", 0.6667, 0.5, 0.5395], ["C", 0.8333, 0.8333, 0.5395], ["C", 0.6667, 1.0, 0.5395], ["C", 0.8333, 0.3333, 0.5395], ["C", 0.0, 0.6667, 0.5395], ["C", 0.0, 0.1667, 0.5395], ["Si", 0.1667, 0.5, 0.4974], ["Si", 0.3333, 0.8333, 0.4974], ["Si", 0.1667, 1.0, 0.4974], ["Si", 0.3333, 0.3333, 0.4974], ["Si", 0.5, 0.6667, 0.4974], ["Si", 0.5, 0.1667, 0.4974], ["Si", 0.6667, 0.5, 0.4974], ["Si", 0.8333, 0.8333, 0.4974], ["Si", 0.6667, 1.0, 0.4974], ["Si", 0.8333, 0.3333, 0.4974], ["Si", 0.0, 0.6667, 0.4974], ["Si", 0.0, 0.1667, 0.4974], ["C", 0.1667, 0.6667, 0.4834], ["C", 0.3333, 0.0, 0.4834], ["C", 0.1667, 0.1667, 0.4834], ["C", 0.3333, 0.5, 0.4834], ["C", 0.5, 0.8333, 0.4834], ["C", 0.5, 0.3333, 0.4834], ["C", 0.6667, 0.6667, 0.4834], ["C", 0.8333, 0.0, 0.4834], ["C", 0.6667, 0.1667, 0.4834], ["C", 0.8333, 0.5, 0.4834], ["C", 0.0, 0.8333, 0.4834], ["C", 0.0, 0.3333, 0.4834], ["Si", 0.1667, 0.6667, 0.4414], ["Si", 0.3333, 0.0, 0.4414], ["Si", 0.1667, 0.1667, 0.4414], ["Si", 0.3333, 0.5, 0.4414], ["Si", 0.5, 0.8333, 0.4414], ["Si", 0.5, 0.3333, 0.4414], ["Si", 0.6667, 0.6667, 0.4414], ["Si", 0.8333, 0.0, 0.4414], ["Si", 0.6667, 0.1667, 0.4414], ["Si", 0.8333, 0.5, 0.4414], ["Si", 0.0, 0.8333, 0.4414], ["Si", 0.0, 0.3333, 0.4414], ["C", 1.0, 0.5, 0.4275], ["C", 0.1667, 0.8333, 0.4275], ["C", 0.0, 0.0, 0.4275], ["C", 0.1667, 0.3333, 0.4275], ["C", 0.3333, 0.6667, 0.4275], ["C", 0.3333, 0.1667, 0.4275], ["C", 0.5, 0.5, 0.4275], ["C", 0.6667, 0.8333, 0.4275], ["C", 0.5, 1.0, 0.4275], ["C", 0.6667, 0.3333, 0.4275], ["C", 0.8333, 0.6667, 0.4275], ["C", 0.8333, 0.1667, 0.4275], ["Si", 1.0, 0.5, 0.3854], ["Si", 0.1667, 0.8333, 0.3854], ["Si", 0.0, 0.0, 0.3854], ["Si", 0.1667, 0.3333, 0.3854], ["Si", 0.3333, 0.6667, 0.3854], ["Si", 0.3333, 0.1667, 0.3854], ["Si", 0.5, 0.5, 0.3854], ["Si", 0.6667, 0.8333, 0.3854], ["Si", 0.5, 1.0, 0.3854], ["Si", 0.6667, 0.3333, 0.3854], ["Si", 0.8333, 0.6667, 0.3854], ["Si", 0.8333, 0.1667, 0.3854], ["C", 0.1667, 0.6667, 0.3714], ["C", 0.3333, 0.0, 0.3714], ["C", 0.1667, 0.1667, 0.3714], ["C", 0.3333, 0.5, 0.3714], ["C", 0.5, 0.8333, 0.3714], ["C", 0.5, 0.3333, 0.3714], ["C", 0.6667, 0.6667, 0.3714], ["C", 0.8333, 0.0, 0.3714], ["C", 0.6667, 0.1667, 0.3714], ["C", 0.8333, 0.5, 0.3714], ["C", 0.0, 0.8333, 0.3714], ["C", 0.0, 0.3333, 0.3714], ["H", 0.1667, 0.6667, 0.3476], ["H", 0.3333, 0.0, 0.3476], ["H", 0.1667, 0.1667, 0.3476], ["H", 0.3333, 0.5, 0.3476], ["H", 0.5, 0.8333, 0.3476], ["H", 0.5, 0.3333, 0.3476], ["H", 0.6667, 0.6667, 0.3476], ["H", 0.8333, 0.0, 0.3476], ["H", 0.6667, 0.1667, 0.3476], ["H", 0.8333, 0.5, 0.3476], ["H", 0.0, 0.8333, 0.3476], ["H", 0.0, 0.3333, 0.3476], ["Si", 0.0029, 0.5013, 0.9993], ["Si", 0.1683, 0.8337, 0.0002], ["Si", 0.0055, 0.0027, 0.9987], ["Si", 0.1677, 0.336, 0.0004], ["Si", 0.3366, 0.6723, 0.0003], ["Si", 0.3355, 0.1679, 0.0002], ["Si", 0.4976, 0.4992, 0.0004], ["Si", 0.6638, 0.8358, 0.9996], ["Si", 0.5003, 0.0036, 0.0016], ["Si", 0.6698, 0.3353, 0.0013], ["Si", 0.8321, 0.6685, 0.9994], ["Si", 0.8341, 0.1683, 0.9998], ["C", 0.168, 0.6675, 0.0138], ["C", 0.3329, 0.0012, 0.0148], ["C", 0.1686, 0.1693, 0.0135], ["C", 0.3343, 0.5032, 0.0139], ["C", 0.5007, 0.8363, 0.0147], ["C", 0.5019, 0.3346, 0.014], ["C", 0.6656, 0.6683, 0.0132], ["C", 0.8357, 0.001, 0.0125], ["C", 0.6688, 0.1692, 0.0145], ["C", 0.8364, 0.504, 0.0134], ["C", 0.9997, 0.8336, 0.0132], ["C", 0.0003, 0.334, 0.014], ["Si", 0.1668, 0.6666, 0.0558], ["Si", 0.333, 0.0, 0.0562], ["Si", 0.1666, 0.1668, 0.0557], ["Si", 0.3335, 0.5007, 0.0559], ["Si", 0.4999, 0.8334, 0.0563], ["Si", 0.5001, 0.3332, 0.056], ["Si", 0.6665, 0.6671, 0.0556], ["Si", 0.8341, 0.0002, 0.0553], ["Si", 0.6672, 0.1672, 0.0562], ["Si", 0.8343, 0.5011, 0.0558], ["Si", 0.9995, 0.8331, 0.0556], ["Si", 0.9999, 0.3333, 0.0558], ["C", 0.1667, 0.5, 0.0699], ["C", 0.3333, 0.8333, 0.0699], ["C", 0.1667, 1.0, 0.0699], ["C", 0.3333, 0.3333, 0.0699], ["C", 0.5, 0.6667, 0.0699], ["C", 0.5, 0.1667, 0.0699], ["C", 0.6667, 0.5, 0.0699], ["C", 0.8333, 0.8333, 0.0699], ["C", 0.6667, 1.0, 0.0699], ["C", 0.8333, 0.3333, 0.0699], ["C", 0.0, 0.6667, 0.0699], ["C", 0.0, 0.1667, 0.0699], ["Si", 0.1667, 0.5, 0.112], ["Si", 0.3333, 0.8333, 0.112], ["Si", 0.1667, 1.0, 0.112], ["Si", 0.3333, 0.3333, 0.112], ["Si", 0.5, 0.6667, 0.112], ["Si", 0.5, 0.1667, 0.112], ["Si", 0.6667, 0.5, 0.112], ["Si", 0.8333, 0.8333, 0.112], ["Si", 0.6667, 1.0, 0.112], ["Si", 0.8333, 0.3333, 0.112], ["Si", 0.0, 0.6667, 0.112], ["Si", 0.0, 0.1667, 0.112], ["C", 0.1667, 0.6667, 0.126], ["C", 0.3333, 0.0, 0.126], ["C", 0.1667, 0.1667, 0.126], ["C", 0.3333, 0.5, 0.126], ["C", 0.5, 0.8333, 0.126], ["C", 0.5, 0.3333, 0.126], ["C", 0.6667, 0.6667, 0.126], ["C", 0.8333, 0.0, 0.126], ["C", 0.6667, 0.1667, 0.126], ["C", 0.8333, 0.5, 0.126], ["C", 0.0, 0.8333, 0.126], ["C", 0.0, 0.3333, 0.126], ["Si", 0.1667, 0.6667, 0.168], ["Si", 0.3333, 0.0, 0.168], ["Si", 0.1667, 0.1667, 0.168], ["Si", 0.3333, 0.5, 0.168], ["Si", 0.5, 0.8333, 0.168], ["Si", 0.5, 0.3333, 0.168], ["Si", 0.6667, 0.6667, 0.168], ["Si", 0.8333, 0.0, 0.168], ["Si", 0.6667, 0.1667, 0.168], ["Si", 0.8333, 0.5, 0.168], ["Si", 0.0, 0.8333, 0.168], ["Si", 0.0, 0.3333, 0.168], ["C", 1.0, 0.5, 0.1818], ["C", 0.1667, 0.8333, 0.1818], ["C", 0.0, 0.0, 0.1818], ["C", 0.1667, 0.3333, 0.1818], ["C", 0.3333, 0.6667, 0.1818], ["C", 0.3333, 0.1667, 0.1818], ["C", 0.5, 0.5, 0.1818], ["C", 0.6667, 0.8333, 0.1818], ["C", 0.5, 1.0, 0.1818], ["C", 0.6667, 0.3333, 0.1818], ["C", 0.8333, 0.6667, 0.1818], ["C", 0.8333, 0.1667, 0.1818], ["Si", 1.0, 0.5, 0.2239], ["Si", 0.1667, 0.8333, 0.2239], ["Si", 0.0, 0.0, 0.2239], ["Si", 0.1667, 0.3333, 0.2239], ["Si", 0.3333, 0.6667, 0.2239], ["Si", 0.3333, 0.1667, 0.2239], ["Si", 0.5, 0.5, 0.2239], ["Si", 0.6667, 0.8333, 0.2239], ["Si", 0.5, 1.0, 0.2239], ["Si", 0.6667, 0.3333, 0.2239], ["Si", 0.8333, 0.6667, 0.2239], ["Si", 0.8333, 0.1667, 0.2239], ["C", 0.1667, 0.6667, 0.238], ["C", 0.3333, 0.0, 0.238], ["C", 0.1667, 0.1667, 0.238], ["C", 0.3333, 0.5, 0.238], ["C", 0.5, 0.8333, 0.238], ["C", 0.5, 0.3333, 0.238], ["C", 0.6667, 0.6667, 0.238], ["C", 0.8333, 0.0, 0.238], ["C", 0.6667, 0.1667, 0.238], ["C", 0.8333, 0.5, 0.238], ["C", 0.0, 0.8333, 0.238], ["C", 0.0, 0.3333, 0.238], ["H", 0.1667, 0.6667, 0.2618], ["H", 0.3333, 0.0, 0.2618], ["H", 0.1667, 0.1667, 0.2618], ["H", 0.3333, 0.5, 0.2618], ["H", 0.5, 0.8333, 0.2618], ["H", 0.5, 0.3333, 0.2618], ["H", 0.6667, 0.6667, 0.2618], ["H", 0.8333, 0.0, 0.2618], ["H", 0.6667, 0.1667, 0.2618], ["H", 0.8333, 0.5, 0.2618], ["H", 0.0, 0.8333, 0.2618], ["H", 0.0, 0.3333, 0.2618], ["O", 0.3355, 0.6833, 0.6451], ["Zr", 0.7343, 0.0299, 0.8699], ["O", 0.8404, 0.1533, 0.6478], ["Zr", 0.4636, 0.1368, 0.674], ["O", 0.9397, 0.2793, 0.7711], ["Sm", 0.1206, 0.4173, 0.7377], ["O", 0.9911, 0.3905, 0.9133], ["O", 0.6323, 0.1665, 0.7046], ["O", 0.8281, 0.1737, 0.9634], ["O", 0.4428, 0.4885, 0.8519], ["O", 0.6787, 0.5082, 0.7022], ["O", 0.9222, 0.7031, 0.7564], ["Zr", 0.1566, 0.9634, 0.8046], ["O", 0.6225, 0.3349, 0.8425], ["O", 0.3325, 0.1563, 0.6454], ["O", 0.1734, 0.7861, 0.8012], ["Zr", 0.1055, 0.0141, 0.8705], ["Zr", 0.2256, 0.7222, 0.6755], ["O", 0.6817, 0.3466, 0.9642], ["O", 0.5915, 0.8188, 0.7914], ["O", 0.3422, 0.6816, 0.963], ["O", 0.7799, 0.0207, 0.7235], ["O", 0.1728, 0.8384, 0.9641], ["O", 0.8223, 0.0594, 0.8265], ["O", 0.1981, 0.3163, 0.7037], ["O", 0.3527, 0.9263, 0.6922], ["O", 0.3685, 0.71, 0.904], ["O", 0.8469, 0.4249, 0.7344], ["Sm", 0.4692, 0.3627, 0.8141], ["O", 0.9132, 0.4973, 0.8151], ["O", 0.2516, 0.9453, 0.8539], ["O", 0.0378, 0.7119, 0.6962], ["O", 0.3786, 0.0941, 0.8011], ["O", 0.6583, 0.8807, 0.9057], ["Sm", 0.8767, 0.8814, 0.7404], ["O", 0.8302, 0.6684, 0.6466], ["O", 0.8411, 0.2552, 0.8663], ["O", 0.4947, 0.4879, 0.9638], ["Zr", 0.6256, 0.6371, 0.6769], ["O", 0.9592, 0.8473, 0.8414], ["Sm", 0.1487, 0.7514, 0.7471], ["Zr", 0.187, 0.501, 0.9378], ["O", 0.5687, 0.041, 0.8499], ["O", 0.1043, 0.3884, 0.8346], ["O", 0.5028, 0.0066, 0.9657], ["O", 0.0217, 0.5221, 0.6478], ["Zr", 0.0304, 0.1963, 0.6739], ["O", 0.6993, 0.615, 0.8157], ["Zr", 0.4967, 0.6433, 0.8782], ["Zr", 0.7293, 0.5285, 0.7469], ["Zr", 0.0536, 0.3194, 0.8773], ["O", 0.0353, 0.8785, 0.9069], ["O", 0.8122, 0.663, 0.9615], ["Zr", 0.6472, 0.4975, 0.9382], ["O", 0.3269, 0.7152, 0.843], ["O", 0.6518, 0.8391, 0.9631], ["O", 0.2777, 0.1376, 0.8979], ["Sm", 0.4462, 0.9047, 0.8088], ["O", 0.3346, 0.1622, 0.964], ["O", 0.059, 0.624, 0.8654], ["O", 0.1602, 0.327, 0.6445], ["O", 0.1887, 0.9926, 0.7553], ["Sm", 0.8235, 0.5778, 0.8514], ["O", 0.0192, 0.9989, 0.962], ["O", 0.2177, 0.5827, 0.7775], ["O", 0.0088, 0.4957, 0.9629], ["O", 0.6646, 0.8173, 0.645], ["Zr", 0.9934, 0.8453, 0.6714], ["O", 0.2323, 0.6343, 0.7156], ["Sm", 0.7609, 0.2551, 0.8168], ["O", 0.3986, 0.8797, 0.7576], ["O", 0.0057, 0.0134, 0.6447], ["Sm", 0.6385, 0.9551, 0.6802], ["Sm", 0.0441, 0.1982, 0.8023], ["O", 0.2419, 0.4342, 0.9001], ["Zr", 0.7582, 0.8253, 0.8139], ["O", 0.187, 0.1431, 0.8316], ["Sm", 0.8327, 0.8614, 0.9303], ["Zr", 0.2219, 0.175, 0.728], ["Zr", 0.2133, 0.0007, 0.9364], ["Sm", 0.8378, 0.4363, 0.6823], ["O", 0.6836, 0.3773, 0.9077], ["O", 0.6512, 0.6249, 0.9045], ["O", 0.6505, 0.3119, 0.6479], ["Zr", 0.5042, 0.8819, 0.9336], ["O", 0.5111, 0.0089, 0.6449], ["O", 0.6496, 0.1258, 0.7748], ["O", 0.3491, 0.9368, 0.9126], ["O", 0.1559, 0.8329, 0.6446], ["O", 0.2175, 0.2848, 0.7644], ["O", 0.6492, 0.8085, 0.853], ["Sm", 0.5032, 0.1697, 0.8817], ["Zr", 0.2488, 0.7824, 0.8768], ["O", 0.0588, 0.0311, 0.7015], ["O", 0.9577, 0.9604, 0.7886], ["Zr", 0.7932, 0.2876, 0.9326], ["O", 0.9441, 0.2934, 0.7013], ["O", 0.5047, 0.502, 0.6452], ["Zr", 0.1287, 0.5806, 0.818], ["O", 0.6477, 0.1049, 0.9105], ["O", 0.1743, 0.3511, 0.9639], ["O", 0.5779, 0.3616, 0.7708], ["O", 0.4036, 0.2091, 0.7113], ["Sm", 0.4571, 0.1142, 0.7528], ["O", 0.6626, 0.6797, 0.749], ["Zr", 0.7838, 0.2004, 0.7384], ["O", 0.815, 0.8074, 0.6923], ["O", 0.5238, 0.7256, 0.6988], ["O", 0.9682, 0.0993, 0.8838], ["Sm", 0.4656, 0.7162, 0.748]]}, "definitions": "The barrier for holes is the channel's valence edge less the insulator's, and that for electrons is the insulator's conduction edge less the channel's. By our own rule, the glass's valence edge passes over one filled level for every 20 anions, which in oxides usually puts it 0.2 to 0.7 eV under the highest, and with nitrogen can put it further. Its conduction edge passes over up to as many empty levels that are spread over fewer than ten atoms.", "run_times": ["r²SCAN and HSE06 on the channel's crystal in our DFT code (8 atoms): 8 s on 16 vCPUs (Intel Xeon).", "melt, quench and vibrations of the glass with PET-MAD, 6 runs (98 atoms): 1,006 to 2,335 s each on 4 vCPUs (AMD EPYC, Intel Xeon).", "r²SCAN relaxation of the glass in our DFT code, 6 runs (98 atoms): 217 to 814 s each on 16 vCPUs (Intel Xeon).", "levels of the glass in our DFT code, once with HSE06 and twice with dielectric-dependent PBE0, 6 runs (98 atoms): 356 to 635 s each on 16 vCPUs (Intel Xeon).", "melt and quench of the insulator on the channel with PET-MAD, 10 runs (278 atoms): 809 to 1,934 s each on 16 vCPUs (AMD EPYC, Intel Xeon).", "r²SCAN relaxation of the stack in our DFT code, 10 runs (374 atoms): 261 to 964 s each on 16 vCPUs (Intel Xeon)."]}